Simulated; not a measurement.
{"formula": "CdF2", "space_group": "Fm-3m", "property": "the optical frequencies, with the atoms that move in each", "method": {"name": "lattice dynamics at Γ, starting from the crystal as relaxed in vdW-DF3-opt2", "program": "VASP 6.6.1", "run_in": "vdW-DF3-opt2", "as_run": ["VASP calculated the vibrations at Γ from displacements in vdW-DF3-opt2, for the relaxed crystal."], "in_general": "The harmonic frequencies at the zone centre of the primitive cell are calculated in the ground state's own method and magnetic order, for a metal or an insulator. They leave out the longitudinal shift, anharmonicity and the rest of the zone, so they can't show that a crystal is stable. Against 15 or more crystals' measurements, r²SCAN's and HSE06's highest frequency was typically 2 or 3% off, more if soft. Our DFT code gives the force constants, or VASP the forces on displaced atoms, from which our own scripts take them. The scripts impose the crystal's symmetry and the acoustic sum rule, and find the modes."}, "notes": ["VASP calculated the vibrations at Γ from displacements in vdW-DF3-opt2, for the relaxed crystal."], "values": {"lowest_optical_vibration_at_Γ_in_cm⁻¹": 216, "highest_vibration_at_Γ_without_the_longitudinal_shift_in_cm⁻¹": 303}, "structure": {"cell": {"a": 5.411}, "sites": [["Cd", "4a", 0, 0, 0], ["F", "8c", 0.25, 0.25, 0.25]], "relaxed_in": "vdW-DF3-opt2", "starting_structure": "a measured one from the Crystallography Open Database"}, "notes_on_the_results": {"notes": ["Optical vibrations at Γ in cm⁻¹, each with the element that has the largest share of its kinetic energy: 216 (×3, 75% F), 303 (×3, 100% F). In a polar crystal these are the transverse frequencies.", "Each element's frequency in cm⁻¹, if one of its atoms moved in every primitive cell, all in step, with the other atoms held, as a root mean square over sites and directions: Cd 109 and F 251. That leaves out the forces between an atom and its own copies, the nearest 3.8 Å away, so an atom that moved alone could be far faster. The root mean square of all the frequencies at Γ, with the three acoustic ones as zero, is 215 cm⁻¹."]}, "run_times": {"this_calculation": ["VASP, vdW-DF3-opt2 forces in one displaced cell for Γ phonons, 2 runs (3 atoms, 6×6×6 k-mesh): 21 to 28 s each on 16 vCPUs."]}}